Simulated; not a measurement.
{"formula": "Ba2HfO2S2", "space_group": "I4/mmm", "property": "band gap under pressure", "method": {"name": "r²SCAN, from cells of slightly less and more volume with the shape and atoms relaxed, at 0 K", "program": "dft", "known_error": "In our tests of r²SCAN on nine mostly stiff crystals without moments, the gap's dE/d ln V was on average 1.0 eV from the measured one and its dE/dP 7 meV per GPa, though a soft crystal's error per GPa can be many times that."}, "notes": ["The slopes leave out spin–orbit coupling, which can change them.", "The remaining notes are on the crystal's structure and ground state.", "The gap in r²SCAN is typically 20 to 30% too narrow, by our tests.", "With spin–orbit coupling a gap in r²SCAN is usually too narrow, so it needn't be nearer the real one than the gap without."], "structure": {"cell": {"a": 4.314, "c": 15.804}, "sites": [["Ba", "4e", 0, 0, 0.3682], ["Hf", "2a", 0, 0, 0], ["O", "4c", 0, 0.5, 0], ["S", "4e", 0, 0, 0.1627]], "relaxed_in": "r²SCAN", "starting_structure": "a calculated one from the Alexandria database"}, "values": {"gap_slope_with_pressure_meV_per_GPa": -21.7, "gap_slope_with_log_volume_eV": 1.64, "least_direct_gap_slope_with_log_volume_eV": 1.65, "hydrostatic_bulk_modulus_GPa": 75.5}, "ground_state": {"method": "r²SCAN", "program": "dft", "energy_above_hull_meV_per_atom": 87, "band_gap_eV": 2.96, "band_gap_with_spin_orbit_eV": 2.85, "magnetic_order": "none"}, "notes_on_the_results": {"notes": ["With 2% less and more volume (steps of 0.02 in ln V), and the shape and atoms relaxed, the pressure changes by +1.62 and −1.40 GPa, which is a bulk modulus of 75.5 GPa. Each 1% of volume changes a by 0.22% and c by 0.56%.", "The r²SCAN gap changes by −32 meV when squeezed and by +33 meV when stretched, so dE/d ln V is 1.64 eV and dE/dP is −21.7 meV per GPa.", "The least direct gap changes by −32 meV when squeezed and by +34 meV when stretched, so its dE/d ln V is 1.65 eV and its dE/dP is −21.8 meV per GPa."]}, "run_times": {"this_property": ["r²SCAN relaxation in a fixed cell, 5 runs (7 atoms, 243 k-points): from 12 s (2 steps) to 18 s (4 steps) on 4 vCPUs (AMD EPYC), summing to 73 s.", "r²SCAN single point with band energies, 3 runs (7 atoms, 64 k-points, bands at 42 k-points): 9 to 10 s each on 4 vCPUs (AMD EPYC), summing to 29 s.", "Together these used 6.8 vCPU-minutes."]}}